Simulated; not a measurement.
{"formula": "CuMgMn3O8", "space_group": "C2/m", "property": "relaxed structure and formation energy", "method": {"name": "r²SCAN+U (U = 1.7 eV on Mn)", "program": "dft", "known_error": "On oxides and halides with a U in our tests, it missed measured formation enthalpies by 0.03 eV per atom and volumes by 1% on average. Its competing phases and elements may have used any of our builds. Put on one zero, their energies agreed within 0.13 meV per atom in nine of ten, but about one magnetic run in fifty ended in another state."}, "notes": ["A learned potential took the relaxation's first steps, and DFT finished it. No distortion of lower symmetry was looked for, except any that an order of spins or orbitals brings, so the crystal may be unstable against one.", "The hull is built from a list of measured and predicted phases of these elements, in the same method. Most of those were relaxed by a learned potential and then loosely by DFT, which in a few left the potential's cell as it was.", "The energies of the metals with a U, and of O₂, F₂ and Cl₂, each have a shift that is fitted to measured formation enthalpies.", "A label such as Mn1 counts that element's sites, in the structure's order.", "The formation energy is relative to fcc Cu, hcp Mg, Mn's fitted energy and O₂'s fitted energy.", "r²SCAN binds monovalent Cu in oxides too weakly against divalent Cu and the metal, by about 0.1 eV for each Cu atom in our test against measurement. So it makes Cu₂O unstable against CuO and Cu, though the real one is stable.", "r²SCAN+U can choose the wrong magnetic order, or give one to a crystal that really has none."], "caution": "Some of these results are doubtful; see the notes after them.", "structure": {"cell": {"a": 10.184, "b": 5.673, "c": 5.915, "beta": 123.35}, "sites": [["Cu", "2a", 0, 0, 0], ["Mg", "2d", 0, 0.5, 0.5], ["Mn", "2b", 0, 0.5, 0], ["Mn", "4e", 0.25, 0.25, 0], ["O", "4i", 0.2628, 0, 0.2215], ["O", "4i", 0.2721, 0, 0.8034], ["O", "8j", 0.0245, 0.2605, 0.8001]], "relaxed_in": "r²SCAN+U (U = 1.7 eV on Mn)", "before_relaxation": {"source": "a calculated one from the Materials Project", "space_group": "R-3m", "cell": {"a": 5.866, "c": 15.043}, "sites": [["Cu", "3a", 0, 0, 0], ["Mg", "3b", 0, 0, 0.5], ["Mn", "9e", 0.5, 0, 0], ["O", "6c", 0, 0, 0.2675], ["O", "18h", 0.1529, 0.8471, 0.5971]]}}, "values": {"formation_energy_eV_per_atom": -1.836, "energy_above_hull_meV_per_atom": 64, "band_gap_eV": 0.6, "gap_is_direct": false, "least_direct_gap_eV": 0.85, "density_g_per_cm3": 4.43, "volume_Å3_per_atom": 10.98, "magnetic_order": "ferrimagnetic", "kind_of_order_is_decided_in_this_method": false, "net_moment_μB_per_formula_unit": 8.0, "dimensions_of_bonding": 3, "is_polar": false, "nearest_neighbours_Å": {"Mn–O": 1.89, "Cu–O": 1.99, "Mg–O": 2.04}, "neighbours": {"Cu": "6 O (4 at 1.99 and 2 at 2.24 Å) [CuO₆ octahedron, uneven bonds, angles 81 to 99°]", "Mg": "6 O (2 at 2.04 and 4 at 2.14 Å) [MgO₆ octahedron, angles 78 to 102°]", "Mn1 and Mn2": "6 O at 1.89 to 1.94 Å [MnO₆ octahedron, angles 81 to 99°]", "O1": "2 Mn at 1.89 Å, 1 Mg at 2.04 Å and 1 Cu at 2.24 Å", "O2": "3 Mn (2 at 1.92 and 1 at 1.94 Å)", "O3": "2 Mn at 1.91 and 1.92 Å, 1 Cu at 1.99 Å and 1 Mg at 2.14 Å"}, "shortest_distances_of_other_pairs_Å": {"Cu–Mn": 2.84, "Mn–Mn": 2.84, "Mg–Mn": 2.96}, "lowest_mixture_of_other_formulas": [{"formula": "Mg2Mn3O8", "space_group": "R-3m", "share_of_atoms": 0.5, "formation_energy_eV_per_atom": -2.27, "structure_is_by_analogy": true}, {"formula": "MnO2", "space_group": "P4_2/mnm", "share_of_atoms": 0.346, "formation_energy_eV_per_atom": -1.836, "structure_is_from": "the Materials Project"}, {"formula": "CuO", "space_group": "C2/c", "share_of_atoms": 0.154, "formation_energy_eV_per_atom": -0.845, "structure_is_from": "the Materials Project"}], "energy_above_that_mixture_meV_per_atom": 64}, "notes_on_the_results": {"notes": ["The crystal's relaxation began in space group R-3m with 13 atoms in the primitive cell, and didn't keep that symmetry.", "Through its 6 O, Cu shares edges with 6 Mn, and corners with 6 Mg. Through its 6 O, Mg shares edges with 6 Mn, and corners with 6 Cu. Through its 6 O, each Mn shares edges with 2 Cu, 2 Mg and 4 Mn.", "Another structure of this formula, one from the Materials Project in space group Cm, lies 3 meV per atom above the crystal, which counts as a tie, and its volume is about 2% smaller.", "The magnetic order is undecided, since the order that was lowest in rougher runs has no final run on this structure.", "The pattern of the opposed spins is in doubt, since the order that was lowest in rougher runs seems to lack a change of structure by which the ground state gained.", "Occupations of the d shells' natural orbitals, out of 1 for each spin, with U = 1.7 eV on Mn: Mn1, majority 1.00, 0.99 × 2, 0.52, 0.51 and minority 0.32 × 2, 0.12, 0.11, 0.10; Mn2, majority 0.99 × 3, 0.52, 0.51 and minority 0.33, 0.31, 0.13, 0.11, 0.10.", "The band gap is indirect, from Γ to a point near k = (0.01, 0.51, −0.5). Both edges of the gap belong to the majority spin. The least direct gap within one spin lies at a point near k = (0, 0.4, 0.5). Here k is in the reciprocal axes of the conventional cell.", "The crystal has moments on Cu, which has no U, and in our tests on such compounds the gap in r²SCAN+U was typically a third of HSE06's."]}, "run_times": {"relaxation_and_ground_state": ["The learned potential PET-OMat, first guess at the structure, which DFT may not use (13 atoms): 15 s on 4 vCPUs (Intel Xeon).", "r²SCAN+U single point, 19 runs: from 9 s (13 atoms, 5×5×5 k-mesh, light settings) to 41 s (13 atoms, 4×4×4 k-mesh, spin-polarised) on 4 vCPUs, summing to 4.8 min.", "r²SCAN+U single point, 15 runs (spin-polarised): from 12 s (26 atoms, 64 k-points, light settings) to 41 s (26 atoms, 160 k-points) on 16 vCPUs, summing to 5.5 min.", "r²SCAN+U search for the lowest filling of the orbitals (13 atoms, 16 k-points, spin-polarised, light settings): 13 s on 4 vCPUs (AMD EPYC).", "r²SCAN+U relaxation, 10 runs (spin-polarised): from 15 s (13 atoms, 320 k-points, 6 steps) to 2.0 min (26 atoms, 150 k-points, 8 steps) on 16 vCPUs, summing to 11 min.", "r²SCAN+U single point with band energies, 2 runs (13 atoms, 300 k-points, spin-polarised): 17 s (bands at 28 k-points) and 33 s (bands at 243 k-points) on 16 vCPUs (AMD EPYC).", "Together these used 5.0 vCPU-hours."]}}